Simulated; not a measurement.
{"formula": "RhPTe", "space_group": "P2_1/c", "property": "band gap", "method": {"name": "HSE06, without phonons or spin–orbit coupling, but for the values that name the coupling", "program": "dft", "known_error": "In our tests on 13 compounds of Ru, Rh or Os without moments, to which it gave under 2.3 eV, HSE06's gap was always wider than the measured one, by 0.35 eV on average."}, "notes": ["HSE06's band edges were sought on its k-mesh, at points where the ground state's bands lie at or near their edges, and where its own levels pointed to a narrower gap. So a place that symmetry doesn't fix is usually taken from those bands, and is only rough.", "The change that spin–orbit coupling makes to the gap is from HSE06 made self-consistent with it.", "Coordinates of k are in the reciprocal axes of the conventional cell."], "values": {"band_gap_eV": 0.52, "gap_type": "indirect", "valence_top_at": "near k = (0.38, 0, −0.39)", "conduction_bottom_at": "near k = (0.45, 0.44, −0.54)", "least_direct_gap_eV": 1.02, "least_direct_gap_at": "zone-boundary point k = (0.5, 0.5, −0.5)", "band_gap_with_spin_orbit_eV": 0.49, "least_direct_gap_with_spin_orbit_eV": 0.87}, "structure": {"cell": {"a": 6.308, "b": 6.069, "c": 6.237, "beta": 104.4}, "sites": [["Rh", "4e", 0.2228, 0.0226, 0.2405], ["P", "4e", 0.131, 0.1261, 0.8627], ["Te", "4e", 0.3418, 0.6222, 0.1581]], "relaxed_in": "r²SCAN", "starting_structure": "a calculated one from the Alexandria database"}, "ground_state": {"method": "r²SCAN", "program": "dft", "energy_above_hull_meV_per_atom": 16, "band_gap_eV": 0.16, "band_gap_with_spin_orbit_eV": 0.15, "magnetic_order": "none"}, "notes_on_the_results": {"notes": ["The remaining notes are on the crystal's structure and ground state.", "The crystal lies 16 meV per atom above another structure of this formula, one from Alexandria in space group Pbca."]}, "run_times": {"this_property": ["HSE06 single point with band energies, 2 runs (12 atoms): 14 s (3×3×3 k-mesh, bands at 3 k-points) and 21 s (72 k-points, bands at 8 k-points) on 16 vCPUs.", "HSE06 single point (12 atoms, 72 k-points): 17 s on 16 vCPUs (AMD EPYC).", "HSE06+SOC single point with band energies (12 atoms, 3×3×3 k-mesh, bands at 3 k-points): 1.8 min on 32 vCPUs (Intel Xeon).", "Together these used 71 vCPU-minutes."]}}